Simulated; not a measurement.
{"formula": "C9H11FN2O5", "space_group": "P2_1", "property": "refractive index and optical absorption", "method": {"name": "r²SCAN+rVV10 by independent particles, moved to HSE06's gap, without excitons, local fields, phonons or spin–orbit coupling", "program": "dft", "known_error": "In our tests on three crystals of molecules or rare-gas atoms the refractive index was 6 to 9% too high, partly because their relaxed cells are denser than the measured ones."}, "notes": ["Local fields, which are strong in a molecule or a molecular ion, would lower the index most along its bonds, and can halve the birefringence, though they hardly changed a carbonate's.", "The onsets rest on HSE06's gap, which is too narrow in such crystals, and leave out excitons, which lower a real edge and so take back much of that error, or reverse it. In our two tests, that gap lay 0.3 and 0.4 eV above the measured edge of absorption.", "Coordinates of k are in the reciprocal axes of the conventional cell.", "The remaining notes are on the crystal's structure and ground state.", "In a crystal of molecules, the gap in r²SCAN+rVV10 was typically 35 to 45% narrower than by G₀W₀ in our tests."], "structure": {"cell": {"a": 6.193, "b": 7.239, "c": 10.771, "beta": 93.34}, "sites": [["C", "2a", 0.047, 0, 0.1499], ["C", "2a", 0.0802, 0.6698, 0.1433], ["C", "2a", 0.2082, 0.4273, 0.5659], ["C", "2a", 0.2255, 0.2423, 0.6321], ["C", "2a", 0.2231, 0.027, 0.0843], ["C", "2a", 0.2415, 0.3034, 0.7687], ["C", "2a", 0.3167, 0.7489, 0.6447], ["C", "2a", 0.3313, 0.8714, 0.0369], ["C", "2a", 0.3635, 0.5447, 0.6457], ["H", "2a", 0.0466, 0.6136, 0.8172], ["H", "2a", 0.0874, 0.1519, 0.6099], ["H", "2a", 0.16, 0.7801, 0.6817], ["H", "2a", 0.2443, 0.4204, 0.468], ["H", "2a", 0.2809, 0.164, 0.0649], ["H", "2a", 0.314, 0.7968, 0.5485], ["H", "2a", 0.329, 0.2011, 0.8269], ["H", "2a", 0.3406, 0.5856, 0.0479], ["H", "2a", 0.4535, 0.0548, 0.6511], ["H", "2a", 0.4715, 0.8362, 0.8009], ["H", "2a", 0.472, 0.0222, 0.3828], ["O", "2a", 0.0216, 0.5154, 0.1724], ["O", "2a", 0.3508, 0.4719, 0.7712], ["O", "2a", 0.4243, 0.1675, 0.6008], ["O", "2a", 0.4854, 0.8482, 0.7114], ["O", "2a", 0.4853, 0.8788, 0.9671], ["N", "2a", 0.0284, 0.3285, 0.824], ["N", "2a", 0.2563, 0.7012, 0.0733], ["F", "2a", -0.0043, 0.4935, 0.5737]], "relaxed_in": "r²SCAN+rVV10", "starting_structure": "a measured one from the Crystallography Open Database"}, "values": {"refractive_index_at_long_wavelengths": 1.66, "electronic_permittivity": 2.76, "refractive_index_at_589_nm": 1.69, "refractive_index_at_589_nm_by_polarisation": {"at 38° from c": 1.52, "along b": 1.71, "at 34° from a": 1.83}, "birefringence_at_long_wavelengths": 0.269, "birefringence_at_589_nm": 0.305, "abbe_number": 32, "onset_of_direct_absorption_at_1_per_μm_eV": 4.62, "onset_above_band_gap_eV": 0.0, "onset_of_direct_absorption_at_10_per_μm_eV": 4.64, "direct_absorption_at_589_nm_per_μm": 0, "efficiency_of_an_ideal_solar_cell_0.5_μm_thick_by_direct_absorption_percent": 0.0}, "ground_state": {"method": "r²SCAN+rVV10", "program": "dft", "energy_above_hull_meV_per_atom": 245, "magnetic_order": "none"}, "notes_on_the_results": {"notes": ["Every transition is moved up by 0.91 eV, which makes the least direct gap 4.62 eV, as in HSE06. That is also its band gap.", "The transition across r²SCAN+rVV10's least direct gap, at the zone-boundary point k = (0.5, 0, 0), is weak: its Kane energy 2|p|²/m is 0.86 eV, as a mean over polarisations. The first transition at that point whose mean Kane energy is 1 eV or more lies 0.48 eV higher. But absorption is strong just above that gap, so the transition across the least direct gap doesn't describe the edge.", "Some polarisation reaches 1 per μm at 4.62 eV, and at 4.97 eV all of them do, a spread of 0.35 eV. The first polarisation lies at 33° from a and the last at 36° from c, 90° apart.", "Up to 12 eV, the mean ε₂, smoothed by 0.1 eV, has peaks of 2.0 at 4.9 eV, 2.3 at 6.1 eV and 1.9 at 7.5 eV."]}, "run_times": {"this_property": ["HSE06 single point with band energies (56 atoms, 12 k-points, bands at 6 k-points): 16 s on 16 vCPUs (AMD EPYC).", "r²SCAN+rVV10 single point with independent-particle optics (56 atoms, 36 k-points, 18-point k-mesh for the optics, 219 bands, k·p interpolation between the k-points): 54 s on 16 vCPUs (Intel Xeon).", "r²SCAN+rVV10 single point with independent-particle optics (56 atoms, 36 k-points, 1 k-point for the optics, 81 empty bands): 64 s on 16 vCPUs (Intel Xeon).", "Together these used 36 vCPU-minutes."]}}